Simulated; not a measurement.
{"formula": "Fe2HfF8", "space_group": "I-42m", "property": "infrared spectrum", "method": {"name": "r²SCAN+U (U = 2.5 eV on Fe), from the harmonic vibrations at Γ and the Born charges, with those charges from Berry phases, and with the electronic permittivity in HSE06", "program": "dft", "known_error": "In our tests of r²SCAN on 200 measured infrared and Raman lines of 41 crystals, half of the frequencies were within 1.6% and nine in ten within 7%, soft ones worst, but no intensity was compared with a measurement; none of those tests was on a magnet."}, "notes": ["In our tests HSE06's electronic permittivity was 5% below the measured one in MnO, and 7 to 25% below PBEsol+U's in four oxides.", "By symmetry, the optical modes are 5A1 + 2B1, seen in Raman spectra alone; 5B2 + 8E, seen in both Raman and infrared spectra; and 2A2, seen in neither.", "Only a few kinds of bond are examined in naming a mode's motion, so it may also stretch others.", "The magnetic order has less symmetry than the atoms, and the modes are averaged over its domains, so any splitting that it causes is left out.", "The lines are at their harmonic, transverse frequencies. Stability away from Γ wasn't calculated. Intensities are areas, averaged over directions and for a mole of the formula as it's written. A relative one has the largest as 100, and is null where symmetry forbids the line. Brackets give the direction of the field that is absorbed. Only the main shares of the kinetic energy are given.", "The values leave out spin–orbit coupling.", "The remaining notes are on the crystal's structure and ground state.", "In our tests on five chlorides and bromides, the gap in r²SCAN with a U was up to 1.5 eV too narrow. We have tested no fluoride, whose gap may be several eV too narrow.", "r²SCAN+U can choose the wrong magnetic order, or give one to a crystal that really has none."], "structure": {"cell": {"a": 4.954, "c": 10.591}, "sites": [["Fe", "4e", 0, 0, 0.3236], ["Hf", "2a", 0, 0, 0], ["F", "8i", 0.186, 0.186, 0.1694], ["F", "8i", 0.2294, 0.2294, 0.4363]], "relaxed_in": "r²SCAN+U (U = 2.5 eV on Fe)", "starting_structure": "a calculated one from the Open Quantum Materials Database"}, "values": {"infrared_active_lines": 13, "strongest_line_cm-1": 468, "its_intensity_km_per_mol": 1259, "total_intensity_km_per_mol": 3403, "highest_polar_longitudinal_frequency_cm-1": 598, "lines": [{"frequency_cm-1": 48, "symmetry": "A2", "relative_intensity": null, "raman_active": false, "kinetic_energy": "F 100%"}, {"frequency_cm-1": 125, "symmetry": "B1", "relative_intensity": null, "raman_active": true, "kinetic_energy": "F 100%"}, {"frequency_cm-1": 132, "symmetry": "E (⊥ c)", "relative_intensity": 39, "raman_active": true, "kinetic_energy": "F 74%, Fe 25%"}, {"frequency_cm-1": 161, "symmetry": "E (⊥ c)", "relative_intensity": 2, "raman_active": true, "kinetic_energy": "Fe 43%, F 37%, Hf 20%"}, {"frequency_cm-1": 166, "symmetry": "E (⊥ c)", "relative_intensity": 6, "raman_active": true, "kinetic_energy": "F 66%, Fe 34%"}, {"frequency_cm-1": 183, "symmetry": "B2 (∥ c)", "relative_intensity": 40, "raman_active": true, "kinetic_energy": "F 75%, Hf 16%"}, {"frequency_cm-1": 193, "symmetry": "A1", "relative_intensity": null, "raman_active": true, "kinetic_energy": "Fe 62%, F 38%"}, {"frequency_cm-1": 238, "symmetry": "B2 (∥ c)", "relative_intensity": 0, "raman_active": true, "kinetic_energy": "Fe 52%, Hf 42%"}, {"frequency_cm-1": 243, "symmetry": "E (⊥ c)", "relative_intensity": 12, "raman_active": true, "kinetic_energy": "F 45%, Hf 33%, Fe 22%"}, {"frequency_cm-1": 268, "symmetry": "A2", "relative_intensity": null, "raman_active": false, "kinetic_energy": "F 100%"}, {"frequency_cm-1": 282, "symmetry": "E (⊥ c)", "relative_intensity": 0, "raman_active": true, "kinetic_energy": "F 78%, Fe 21%", "motion": "stretches Fe–F"}, {"frequency_cm-1": 301, "symmetry": "A1", "relative_intensity": null, "raman_active": true, "kinetic_energy": "F 65%, Fe 35%", "motion": "stretches Fe–F"}, {"frequency_cm-1": 301, "symmetry": "B1", "relative_intensity": null, "raman_active": true, "kinetic_energy": "F 100%"}, {"frequency_cm-1": 304, "symmetry": "E (⊥ c)", "relative_intensity": 27, "raman_active": true, "kinetic_energy": "F 77%, Fe 22%", "motion": "stretches Fe–F and Hf–F"}, {"frequency_cm-1": 314, "symmetry": "E (⊥ c)", "relative_intensity": 0, "raman_active": true, "kinetic_energy": "F 98%"}, {"frequency_cm-1": 328, "symmetry": "A1", "relative_intensity": null, "raman_active": true, "kinetic_energy": "F 99%", "motion": "stretches Hf–F"}, {"frequency_cm-1": 361, "symmetry": "B2 (∥ c)", "relative_intensity": 12, "raman_active": true, "kinetic_energy": "F 97%", "motion": "stretches Hf–F"}, {"frequency_cm-1": 397, "symmetry": "A1", "relative_intensity": null, "raman_active": true, "kinetic_energy": "F 99%", "motion": "stretches Fe–F"}, {"frequency_cm-1": 406, "symmetry": "B2 (∥ c)", "relative_intensity": 22, "raman_active": true, "kinetic_energy": "F 89%", "motion": "stretches Fe–F"}, {"frequency_cm-1": 468, "symmetry": "E (⊥ c)", "relative_intensity": 100, "raman_active": true, "kinetic_energy": "F 90%", "motion": "stretches Fe–F and Hf–F"}, {"frequency_cm-1": 552, "symmetry": "B2 (∥ c)", "relative_intensity": 10, "raman_active": true, "kinetic_energy": "F 98%", "motion": "stretches Fe–F and Hf–F"}, {"frequency_cm-1": 616, "symmetry": "A1", "relative_intensity": null, "raman_active": true, "kinetic_energy": "F 99%", "motion": "stretches Hf–F and Fe–F"}]}, "ground_state": {"method": "r²SCAN+U", "program": "dft", "energy_above_hull_meV_per_atom": 9, "magnetic_order": "antiferromagnetic"}, "notes_on_the_results": {"notes": ["The Born charges, as means over directions and each element's atoms, are 2.43 for Fe, 4.93 for Hf and −1.22 for F. A line's dipole needn't follow from the mean Born charges, since their principal values run from −2.45 to −0.64 for F.", "The remaining notes are on the crystal's structure and ground state.", "The crystal's relaxation began in space group I-4 with 11 atoms in the primitive cell, and ended within 0.03 Å of the higher symmetry of space group I-42m."]}, "run_times": {"this_property": ["r²SCAN+U finite-difference Γ-point phonons with their ground state (11 atoms, 75 k-points, spin-polarised): 3.7 min on 16 vCPUs (Intel Xeon).", "r²SCAN+U single point with Berry-phase polarisation, 15 runs (11 atoms, 5×5×5 k-mesh, spin-polarised): 17 to 47 s each on 4 vCPUs (Intel Xeon), summing to 7.8 min.", "r²SCAN+U single point with Berry-phase polarisation, 11 runs (11 atoms, 5×5×5 k-mesh, spin-polarised): 10 to 74 s each on 16 vCPUs, summing to 4.5 min.", "HSE06 single point (11 atoms, 16 k-points, spin-polarised): 57 s on 16 vCPUs (AMD EPYC).", "HSE06 DFPT permittivity and Born charges with their ground state (11 atoms, 16 k-points, further k-points of its own for the field's response, spin-polarised): 2.2 min on 16 vCPUs (AMD EPYC).", "Together these used 3.6 vCPU-hours."]}}